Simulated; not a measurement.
{"formula": "K4Nb2Si8O23", "space_group": "P-1", "property": "electronic permittivity and Born charges", "method": {"name": "HSE06 perturbation theory, with the ions held, on the structure from r²SCAN", "program": "dft", "known_error": "In our tests of HSE06 on 19 crystals without moments, the electronic permittivity was typically 2% from the measured one, and at worst 35% too low."}, "notes": ["The indices and the reflectance, at normal incidence, hold well below the gap and above the vibrations, and the polarisability is by Clausius and Mossotti's relation. A single permittivity is a mean over directions, and the single index and the reflectance follow from the mean electronic permittivity. The principal indices are listed lowest first, and the birefringence is their spread.", "Tensors have x along a and y in the plane of a and b, and a Born tensor is that of the atom at its site's listed position, with a row for each direction of the field. An element's sites are numbered in the structure's order.", "The structure's stability wasn't tested in HSE06.", "The remaining notes are on the crystal's structure and ground state.", "In a wide-gap oxide of Ti, V, Nb, Ta, Mo or W, the gap in r²SCAN is typically 0 to 15% below the measured edge of absorption, by our tests."], "structure": {"cell": {"a": 6.751, "b": 7.84, "c": 10.969, "alpha": 76.22, "beta": 89.83, "gamma": 72.34}, "sites": [["K", "2i", 0.2768, 0.2503, 0.4737], ["K", "2i", 0.3285, 0.1802, 0.1433], ["Nb", "2i", 0.2145, 0.7838, 0.6989], ["Si", "2i", 0.0188, 0.4077, 0.7822], ["Si", "2i", 0.1782, 0.8045, 0.0134], ["Si", "2i", 0.1746, 0.7968, 0.3801], ["Si", "2i", 0.4773, 0.3234, 0.7705], ["O", "1a", 0, 0, 0], ["O", "2i", 0.0042, 0.3792, 0.2521], ["O", "2i", 0.0497, 0.0079, 0.3114], ["O", "2i", 0.0964, 0.648, 0.3263], ["O", "2i", 0.0808, 0.6442, 0.0831], ["O", "2i", 0.1515, 0.7511, 0.5284], ["O", "2i", 0.2588, 0.7777, 0.8813], ["O", "2i", 0.2611, 0.2752, 0.795], ["O", "2i", 0.372, 0.8019, 0.1032], ["O", "2i", 0.3861, 0.9114, 0.643], ["O", "2i", 0.4205, 0.7583, 0.3475], ["O", "2i", 0.4451, 0.5392, 0.7419]], "relaxed_in": "r²SCAN", "starting_structure": "a calculated one from the Materials Project"}, "values": {"electronic_permittivity": 2.56, "refractive_index": 1.6, "principal_refractive_indices": [1.585, 1.604, 1.607], "birefringence": 0.023, "reflectance_below_the_gap": 0.053, "electronic_polarisability_Å3_per_formula_unit": 43.7, "electronic_permittivity_tensor": [[2.53, -0.02, -0.01], [-0.02, 2.56, -0.01], [-0.01, -0.01, 2.58]], "born_charges_e": [{"site": "K1", "mean": 1.22, "tensor": [[1.35, 0.01, -0.04], [0.02, 1.12, -0.11], [0.03, -0.06, 1.2]]}, {"site": "K2", "mean": 1.23, "tensor": [[1.4, 0, 0.03], [0, 1.16, 0.05], [-0.01, 0.03, 1.13]]}, {"site": "Nb", "mean": 5.43, "tensor": [[4.97, -0.19, -0.09], [-0.29, 5.54, -0.01], [0.43, 0.04, 5.78]]}, {"site": "Si1", "mean": 3.27, "tensor": [[3.47, 0.39, -0.14], [0.61, 3.27, 0], [-0.15, -0.07, 3.06]]}, {"site": "Si2", "mean": 3.56, "tensor": [[3.11, -0.01, 0.05], [-0.47, 3.24, 0.03], [-0.24, 0.15, 4.32]]}, {"site": "Si3", "mean": 3.56, "tensor": [[3.06, -0.36, 0.35], [-0.43, 3.78, 0.17], [-0.29, 0.29, 3.83]]}, {"site": "Si4", "mean": 3.4, "tensor": [[3.45, -0.73, 0.02], [-0.18, 3.73, -0.03], [0.07, -0.33, 3.02]]}, {"site": "O1", "mean": -1.88, "tensor": [[-1.4, 0.69, -0.06], [0.94, -2.83, 0.14], [0.03, 0.04, -1.4]]}, {"site": "O2", "mean": -1.86, "tensor": [[-2.09, -0.66, 0.27], [-0.75, -2.21, 0.31], [0.33, 0.36, -1.28]]}, {"site": "O3", "mean": -2.05, "tensor": [[-1.76, 1.13, -0.23], [1.18, -2.98, 0.41], [-0.2, 0.46, -1.39]]}, {"site": "O4", "mean": -1.89, "tensor": [[-1.82, -0.68, -0.58], [-0.71, -2.09, -0.67], [-0.51, -0.64, -1.77]]}, {"site": "O5", "mean": -1.79, "tensor": [[-1.73, -0.42, 0.73], [-0.37, -1.38, 0.37], [0.78, 0.4, -2.25]]}, {"site": "O6", "mean": -2.01, "tensor": [[-1.14, -0.06, -0.45], [-0.03, -1.31, -0.47], [-0.27, -0.61, -3.58]]}, {"site": "O7", "mean": -2.07, "tensor": [[-1.14, 0.1, 0.09], [0.13, -1.28, -0.77], [0.02, -0.75, -3.8]]}, {"site": "O8", "mean": -1.68, "tensor": [[-2.58, 0.28, 0.07], [0.1, -1.43, 0.07], [0.07, 0.1, -1.04]]}, {"site": "O9", "mean": -1.86, "tensor": [[-1.93, 0.18, -0.83], [0.2, -1.31, 0.24], [-0.85, 0.2, -2.34]]}, {"site": "O10", "mean": -1.68, "tensor": [[-2.38, -0.62, 0.57], [-0.71, -1.39, 0.35], [0.49, 0.29, -1.29]]}, {"site": "O11", "mean": -1.84, "tensor": [[-2.11, 0.54, 0.42], [0.61, -1.69, -0.59], [0.48, -0.41, -1.71]]}, {"site": "O12", "mean": -1.98, "tensor": [[-1.42, 0.78, -0.2], [0.63, -3.34, 0.57], [-0.19, 0.55, -1.19]]}]}, "ground_state": {"method": "r²SCAN", "program": "dft", "energy_above_hull_meV_per_atom": 0, "magnetic_order": "none"}, "run_times": {"this_property": ["HSE06 single point (37 atoms, 6 k-points): 24 s on 16 vCPUs (Intel Xeon).", "HSE06 DFPT permittivity and Born charges with their ground state (37 atoms, 6 k-points, further k-points of its own for the field's response): 3.9 min on 16 vCPUs (Intel Xeon).", "Together these used 69 vCPU-minutes."]}}